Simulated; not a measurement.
{"formula": "HfNiSi", "space_group": "Pnma", "property": "Seebeck coefficient against doping and temperature", "of": {"carriers": "electrons"}, "method": {"name": "Boltzmann equation at a constant relaxation time, on HSE06's bands with spin–orbit coupling, as our own script fitted them to its levels and r²SCAN's", "program": "The DFT code and BoltzTraP2 26.3.1", "known_error": "In our tests on five undoped semimetals at 300 K, it had the wrong sign in two, and missed the measured coefficients by 8 to 79 μV/K, while it gave another, Fe₂VAl, a false gap of about 1 eV. In later tests with the DFT code on ScAs and WSi₂, whose bands overlap by over 1 eV, it had the right signs, and missed their small coefficients by up to 7 μV/K. Our only test on a doped crystal whose bands overlap by over 0.1 eV in r²SCAN was Cu₃SbSe₄, which is really a semiconductor, and there it missed measured coefficients by up to 370 μV/K."}, "notes": ["BoltzTraP2 interpolated the bands from 775 k-points that symmetry leaves distinct, and misses further points near the edges by about 3 meV.", "Each mass is that of one parabolic band with as many electrons and the same conductivity or Seebeck coefficient. Those are of the electrons alone, and count the undoped crystal's own among them.", "The values without an axis are for grains of all orientations side by side.", "While one sign of carrier conducts, the coefficient depends on how the relaxation time changes with energy, and not on its length. The second set of values has scattering in proportion to the density of states, which in doped crystals missed measurements by more, nearly always falling short, and sometimes had the wrong sign. Among undoped semimetals it had the measured sign in CoSi, NbP, NbAs, TaAs and ScAs, but on r²SCAN's bands not in Fe₂VAl.", "Doping only moves the Fermi level in the static crystal's bands, which is crude at 10²¹ per cm³. Phonon drag and polarons are left out, and whether the crystal can be so doped or so heated isn't calculated."], "caution": "Some of these results are doubtful; see the notes after them.", "values": {"net_doping_per_cm3": [1e+18, 1e+19, 1e+20, 1e+21], "seebeck_coefficient_microvolt_per_K": {"300 K": [-30, -30, -29, -46], "600 K": [-34, -36, -46, -75], "900 K": [-36, -37, -47, -90]}, "seebeck_coefficient_with_scattering_by_density_of_states_microvolt_per_K": {"300 K": [-14, -14, -11, 58], "600 K": [-10, -10, -6, 41], "900 K": [-8, -8, -5, 26]}, "seebeck_coefficient_by_axis_microvolt_per_K": {"a": {"300 K": [21, 21, 19, -57], "600 K": [32, 32, 24, -77], "900 K": [21, 20, 12, -75]}, "b": {"300 K": [-40, -41, -38, -35], "600 K": [-41, -42, -51, -60], "900 K": [-29, -30, -40, -71]}, "c": {"300 K": [-58, -57, -47, -56], "600 K": [-85, -85, -88, -91], "900 K": [-96, -97, -104, -118]}}, "conductivity_over_relaxation_time_1e18_per_ohm_m_s": {"300 K": [26, 26, 30, 55], "600 K": [29, 29, 31, 54], "900 K": [34, 34, 35, 53]}, "conductivity_over_relaxation_time_by_axis_1e18_per_ohm_m_s": {"a": {"300 K": [20, 20, 19, 20], "600 K": [22, 22, 21, 24], "900 K": [26, 26, 26, 28]}, "b": {"300 K": [34, 35, 41, 80], "600 K": [38, 38, 42, 74], "900 K": [46, 46, 47, 69]}, "c": {"300 K": [24, 24, 30, 65], "600 K": [25, 25, 29, 64], "900 K": [30, 31, 33, 62]}}, "undoped_seebeck_coefficient_microvolt_per_K": {"300 K": -30, "600 K": -34, "900 K": -36}, "undoped_seebeck_coefficient_with_scattering_by_density_of_states_microvolt_per_K": {"300 K": -14, "600 K": -10, "900 K": -8}, "undoped_seebeck_coefficient_by_axis_microvolt_per_K": {"a": {"300 K": 21, "600 K": 33, "900 K": 21}, "b": {"300 K": -40, "600 K": -40, "900 K": -29}, "c": {"300 K": -59, "600 K": -84, "900 K": -96}}, "undoped_conductivity_over_relaxation_time_1e18_per_ohm_m_s": {"300 K": 26, "600 K": 29, "900 K": 34}, "undoped_conductivity_over_relaxation_time_by_axis_1e18_per_ohm_m_s": {"a": {"300 K": 20, "600 K": 22, "900 K": 26}, "b": {"300 K": 34, "600 K": 38, "900 K": 46}, "c": {"300 K": 24, "600 K": 25, "900 K": 30}}, "undoped_carriers_of_each_sign_per_cm3": {"300 K": 1.1e+20, "600 K": 1.6e+20, "900 K": 2.8e+20}, "fermi_level_above_the_conduction_band_bottom_eV": {"300 K": [0.11, 0.11, 0.14, 0.29], "600 K": [0.1, 0.1, 0.12, 0.26], "900 K": [0.08, 0.08, 0.1, 0.22]}, "conductivity_mass_in_electron_masses": {"300 K": [0.2, 0.21, 0.23, 0.52], "600 K": [0.29, 0.3, 0.32, 0.56], "900 K": [0.45, 0.45, 0.46, 0.65]}, "seebeck_mass_in_electron_masses": {"300 K": [0.72, 0.72, 0.7, 1.7], "600 K": [0.88, 0.89, 0.92, 1.6], "900 K": [1.2, 1.2, 1.3, 1.7]}, "highest_power_factor_over_relaxation_time_1e10_W_per_m_K2_s": {"300 K": 11, "600 K": 30, "900 K": 43}, "doping_at_that_power_factor_per_cm3": {"300 K": 1e+21, "600 K": 1e+21, "900 K": 1e+21}, "seebeck_coefficient_at_that_power_factor_microvolt_per_K": {"300 K": -46, "600 K": -75, "900 K": -90}, "overlap_of_these_bands_eV": 0.31}, "structure": {"cell": {"a": 6.393, "b": 3.771, "c": 7.18}, "sites": [["Hf", "4c", 0.0166, 0.25, 0.1856], ["Ni", "4c", 0.1399, 0.25, 0.5616], ["Si", "4c", 0.2725, 0.25, 0.8859]], "relaxed_in": "r²SCAN", "starting_structure": "a calculated one from the Materials Project"}, "ground_state": {"method": "r²SCAN", "program": "dft", "energy_above_hull_meV_per_atom": 0, "magnetic_order": "none"}, "notes_on_the_results": {"notes": ["The bands are r²SCAN's, corrected by a fit to HSE06's own levels at 54 k-points. Near the edges the fit misses a point that is left out of it by about 9 meV, on average.", "The bands have an overlap of 0.31 eV, against an overlap of 0.30 eV in r²SCAN with spin–orbit coupling. A narrow gap or an overlap can change much with the method, and these results with it.", "Within 0.3 eV of their bottom, the conduction bands have minima at a point near k = (0.02, 0, 0.4) (2 valleys), at a point near k = (0.4, 0, 0.43) (2 valleys, 0.04 eV higher) and at a point near k = (0.15, 0.4, 0.4) (4 valleys, 0.27 eV higher). Here k is in the reciprocal axes of the conventional cell. Valleys with a barrier of under 15 meV between them count as one.", "If the real crystal has a gap, even HSE06 may leave it too narrow or closed, since the structure was relaxed without one, which can move the bonds that set it.", "The undoped crystal's own electrons and holes change the coefficient by 10 μV/K or more up to 10²⁰ per cm³ at 300 K, up to 10²¹ at 600 K and up to 10²¹ at 900 K, and the second set's often at heavier doping and lower temperature too. Those values hang on the overlap, and on giving electrons and holes the same relaxation time.", "The undoped values hang on the overlap, and the coefficient above all on the assumption that electrons and holes have the same relaxation time.", "The highest power factor is sought among the dopings of 10¹⁷ to 10²¹ per cm³ that give the coefficient the carriers' own sign, and leave the Fermi level within 0.5 eV of the overlap. At 300, 600 and 900 K it is still rising at one of those limits. At 300, 600 and 900 K its coefficient is under 100 μV/K in size, so the carriers' own conduction of heat would leave a poor thermoelectric.", "The remaining notes are on the crystal's structure and ground state.", "Learned potentials relaxed some other structures of this formula and put them higher, and DFT didn't calculate them, so one may still be lower."]}, "run_times": {"this_property": ["r²SCAN+SOC single point with band energies, 17 runs (12 atoms, 320 k-points): from 32 s (bands at 12 k-points) to 51 s (bands at 69 k-points) on 16 vCPUs (AMD EPYC), summing to 12 min.", "Gaussian-process model of a hybrid's correction to the bands, 4 runs: 2 to 3 s each on 4 vCPUs (AMD EPYC), summing to 9 s.", "HSE06+SOC single point with band energies, 7 runs (12 atoms, 45 k-points, bands at 6 k-points, light settings): 91 s to 2.1 min each on 32 vCPUs (AMD EPYC), summing to 12 min.", "BoltzTraP2, band interpolation and Boltzmann transport (12 atoms, 10 bands, 775 irreducible k-points): 24 s on 4 vCPUs (AMD EPYC).", "BoltzTraP2, band interpolation and search for valleys (12 atoms, 10 bands, 775 irreducible k-points): 20 s on 4 vCPUs (AMD EPYC).", "Together these used 9.9 vCPU-hours."]}}